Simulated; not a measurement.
{"formula": "Pb2VO2(SeO3)2Cl", "space_group": "P2_1", "property": "an insulator's quasiparticle gap, as photoemission measures it", "method": {"name": "G₀W₀, starting from the crystal as relaxed in r²SCAN", "program": "dft", "settings": {"start": "HSE06"}, "as_run": ["G₀W₀ from HSE06, by the DFT code, on the structure that r²SCAN relaxed in the DFT code, with the screening's full dependence on frequency and without spin–orbit coupling or phonons."], "by_quantity": ["band gap, least direct gap: G₀W₀ from HSE06"], "in_general": "One step of many-body perturbation theory corrects a starting functional's band edges for screened exchange and correlation. Excitons, phonons and spin–orbit coupling, which usually lower absorption edges, are left out. Started from r²SCAN it averaged 0.1 eV above 24 simple solids' measured gaps, and started from HSE06 0.3, scattering by 0.2. Those tests extrapolated the basis, where this calculation takes the DFT code's correction for it, and their errors needn't hold where compact d or f levels form a band edge. The DFT code calculates the quasiparticle levels. Our own scripts extrapolate them in k-points, apply the DFT code's correction for the incomplete basis, interpolate the corrections onto the crystal's denser bands, and for heavy atoms may estimate spin–orbit coupling from its effect in r²SCAN."}, "notes": ["G₀W₀ from HSE06, by the DFT code, on the structure that r²SCAN relaxed in the DFT code, with the screening's full dependence on frequency and without spin–orbit coupling or phonons."], "caution": "Some of these results are doubtful; see the notes after them.", "structure": {"cell": {"a": 8.404, "b": 5.297, "c": 10.774, "beta": 112.11}, "sites": [["Pb", "2a", 0.1771, 0, 0.1862], ["Pb", "2a", 0.2982, 0.4585, 0.5028], ["V", "2a", 0.3517, 0.4724, 0.94], ["Se", "2a", 0.1265, 0.963, 0.8052], ["Se", "2a", 0.4897, 0.4534, 0.2737], ["Cl", "2a", 0.1212, 0.9408, 0.4424], ["O", "2a", 0.0864, 0.4136, 0.2555], ["O", "2a", 0.1352, 0.2333, 0.8939], ["O", "2a", 0.1843, 0.7366, 0.934], ["O", "2a", 0.3268, 0.3848, 0.127], ["O", "2a", 0.3341, 0.5108, 0.7862], ["O", "2a", 0.4188, 0.709, 0.334], ["O", "2a", 0.4409, 0.2278, 0.3698], ["O", "2a", 0.4734, 0.1547, 0.969]], "relaxed_in": "r²SCAN", "starting_structure": "a measured one from the Crystallography Open Database"}, "values": {"band_gap_by_G₀W₀_from_HSE06_in_eV": 3.22, "least_direct_gap_by_G₀W₀_from_HSE06_in_eV": 3.3, "excess_of_the_least_direct_gap_over_the_band_gap_by_G₀W₀_from_HSE06_in_eV": 0.08}, "notes_on_the_results": {"notes": ["Band gap by G₀W₀: 3.22 eV, indirect, from a point near k = (0, 0.36, 0.5) to Γ. The least direct gap is 3.30 eV, at the zone-boundary point k = (0, 0, 0.5). Here k is in the reciprocal axes of the conventional cell.", "In HSE06, G₀W₀'s two edge states lie 2.49 eV apart. With bare exact exchange in place of HSE06's exchange and correlation they would lie 11.8 eV apart, so screening takes back 8.6 eV. The quasiparticles' weights Z are 0.80 at the top and 0.75 at the bottom.", "Convergence: 16 k-points, with the screening and the empty bands cut off at 100 eV, give an unconverged 3.58 eV between the final edge states. Extrapolating the mesh, from 4 and 16 points, changes that by −0.02 eV. The DFT code's own correction for the incomplete basis, taken from two further runs on that finer mesh, one without it and one with it and with the program's own choice of bands and screening cutoff, changes those states' separation by −0.34 eV. An edge lies between the mesh's points, where the correction is interpolated. The numerical error is about ±0.25 eV, mostly from the basis. That error's share from the basis isn't measured for this crystal, but is taken as 40% of the correction, and at least 0.25 eV.", "The compact d levels of V converge very slowly with the basis in GW, so where they form a band edge, the gap rests on the DFT code's correction for that basis, and may be off by a few tenths of an eV. But its accuracy isn't established for V, where the error may be larger. Spin–orbit coupling changes r²SCAN's gap by under 0.02 eV."], "on_the_method": {"caveats": ["The compact d levels of V converge very slowly with the basis in GW, so where they form a band edge, the gap rests on the DFT code's correction for that basis, and may be off by a few tenths of an eV. But its accuracy isn't established for V, where the error may be larger.", "An edge lies between the mesh's points, where the correction is interpolated. The numerical error is about ±0.25 eV, mostly from the basis. That error's share from the basis isn't measured for this crystal, but is taken as 40% of the correction, and at least 0.25 eV."], "uncertainty_of_the_calculation": {"band gap": "0.25 eV"}}}, "run_times": {"this_calculation": ["G₀W₀@HSE06 quasiparticle energies with their ground state (28 atoms, 4 k-points, 1,137 bands, 100 eV screening cutoff): 5.1 min on 4 vCPUs (Intel Xeon).", "G₀W₀@HSE06 quasiparticle energies with their ground state (28 atoms, 16 k-points, 1,137 bands, 100 eV screening cutoff): 74 s on 60 vCPUs (Intel Xeon).", "G₀W₀@HSE06 quasiparticle energies without the basis correction, with their ground state (28 atoms, 16 k-points, 1,137 bands, 100 eV screening cutoff): 1.8 min on 16 vCPUs (Intel Xeon).", "G₀W₀@HSE06 quasiparticle energies with the basis correction, with their ground state (28 atoms, 16 k-points, 700 bands, 100 eV screening cutoff): 88 s on 16 vCPUs (Intel Xeon).", "r²SCAN single point with band energies, 2 runs (28 atoms, 24 k-points): 25 s (bands at 3 k-points) and 29 s (bands at 2 k-points) on 4 vCPUs (AMD EPYC).", "r²SCAN+SOC single point with band energies (28 atoms, 24 k-points, with a search for the band edges over many further k-points): 44 s on 16 vCPUs (AMD EPYC).", "Together these used 2.7 vCPU-hours."]}}